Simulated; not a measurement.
{"formula": "Ca4PdCu3", "space_group": "Pmm2", "property": "orbital make-up of the electronic states", "method": {"name": "r²SCAN, with Löwdin's projections of the states", "program": "our DFT code", "known_error": "In our tests on 61 crystals, our DFT code and VASP agreed within 0.05 eV on a centre and 1 point on a share nine times in ten, but another choice of orbitals often changes a share by 10 to 60% of itself, and typically moves a centre by 0.1 eV, or by 0.3 for an early metal's d and 0.7 for a metal's p."}, "notes": ["Our DFT code projects the states on free atoms' orbitals, made orthogonal by Löwdin's method, and our own script averages over energy, so counts and shares are approximate.", "A shell's centre is the mean energy of the middle 80% of its filled states, over all its element's atoms, and its marks are the means around their 10% and 90% points. Its count includes its share of the bonds, so a formally empty shell has one too.", "Energies are from the Fermi level, and states are counted down to −12 eV. A shell may have gaps between its marks, so its centre is a mean and needn't be a level. Weight in a distant band can pull a mark far out, and the centre too.", "Densities of states are of both spins, and are converged to about 5%, except beside narrow peaks and in dips. Those at the Fermi level are averaged over about 0.1 eV, so beside a steep edge they take in its tail.", "The empty d shell of Ca is projected on for the shares, and not for the counts.", "The d shell of Ca is wide enough to take in part of the neighbours' states, so its weight at the Fermi level can be too high."], "caution": "Some of these results are doubtful; see the notes after them.", "structure": {"cell": {"a": 4.134, "b": 4.232, "c": 10.783}, "sites": [["Ca", "1a", 0, 0, 0], ["Ca", "1b", 0, 0.5, 0.2868], ["Ca", "1c", 0.5, 0, 0.5069], ["Ca", "1d", 0.5, 0.5, 0.7857], ["Pd", "1a", 0, 0, 0.7119], ["Cu", "1b", 0, 0.5, 0.5785], ["Cu", "1c", 0.5, 0, 0.2007], ["Cu", "1d", 0.5, 0.5, 0.0883]], "relaxed_in": "r²SCAN", "starting_structure": "a calculated one from the Alexandria database"}, "values": {"filled_shells": {"Pd 4d": {"electrons_per_atom": 9.7, "centre_eV": -3.02, "lower_mark_eV": -3.8, "upper_mark_eV": -2.0}, "Cu 3d": {"electrons_per_atom": 9.9, "centre_eV": -2.98, "lower_mark_eV": -3.6, "upper_mark_eV": -2.3}}, "states_at_the_fermi_level_per_eV_per_atom": 0.4, "mean_states_per_eV_per_atom_in_ranges_from_the_fermi_level": {"−1.5 to 0 eV": 0.38, "−0.3 to 0 eV": 0.37, "0 to 0.3 eV": 0.47, "0 to 1.5 eV": 0.7}, "shares_at_the_fermi_level_percent": {"Ca 3d": 42, "Cu 3d": 5, "Pd 4d": 3, "the rest": 50}, "states_at_the_fermi_level_per_eV_per_atom_of_its_element": {"Ca 3d": 0.34, "Pd 4d": 0.088, "Cu 3d": 0.049}}, "ground_state": {"method": "r²SCAN", "program": "our DFT code", "energy_above_hull_meV_per_atom": 8, "magnetic_order": "none"}, "notes_on_the_results": {"notes": ["Within 1.5 eV of the Fermi level the density of states, per eV and atom and averaged over about 0.1 eV, is highest (0.90) at the upper end of that range. Within 1.5 eV of the Fermi level it is lowest (0.22) at −0.90 eV.", "The rest of the states lies in shells that aren't named, such as most elements' outer s, or in no orbital, as between the atoms. At the Fermi level it is so large that the named shells are a poor description. Most metals' empty p shells aren't projected on, so their neighbours' counts and shares take in part of that weight."]}, "run_times": {"this_property": ["Our DFT code, r²SCAN single point with density of states, 2 runs (8 atoms, 324 k-points, 1,536-point k-mesh for the density of states): 52 to 53 s each on 16 vCPUs (AMD EPYC).", "Of these, the runs added for the analysis of the shells (methods run: r²SCAN) used 14 vCPU-minutes.", "Of these, the runs added for the analysis of the Fermi level (methods run: r²SCAN) used 14 vCPU-minutes.", "A calculation may also rest on runs that weren't added for it."]}}